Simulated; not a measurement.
{"formula": "CrNpCl6", "space_group": "C2/m", "property": "effective masses", "method": {"name": "r²SCAN+U+rVV10 without spin–orbit coupling or phonons, as the bare bands' conductivity masses, averaged over each edge's carriers at 300 K", "program": "The DFT code and BoltzTraP2 26.3.1", "known_error": "We have no test on magnets or on f bands, whose masses depend strongly on the functional and the U."}, "notes": ["A carrier's mass is the harmonic mean over directions.", "The distance to the next band is the least at one k-point, among the states within 0.1 eV of the edge.", "A density-of-states mass is that of one band with both spins which would hold as many carriers.", "The moments are held in their order, which a real crystal may have lost at 300 K. Another order, even of nearly the same energy, can halve or double a heavy mass.", "These masses can depend strongly on the U, and with the same U two codes differed by a quarter in one of our tests. Real carriers in such a crystal may hop as small polarons, which are left out.", "In reality an actinide's 5f bands are much changed by spin–orbit coupling and by correlation, which are left out, so the figures for any edge that is made of them are only a rough guide.", "Coordinates of k are in the reciprocal axes of the conventional cell.", "The remaining notes are on the crystal's structure and ground state.", "A partly filled 5f shell has several states in r²SCAN, and a calculation can end in one that is up to 0.1 eV per atom above the lowest, with another gap and another ranking of the magnetic orders.", "The ground state's moments on neptunium are the spins alone, without the orbital moments that spin–orbit coupling brings. The real moments on neptunium, and their order, may be quite different, or they may vanish.", "r²SCAN puts the filled 5f levels of neptunium too high and the empty ones too low, so the real gap may be much wider than r²SCAN's, as it was by 1.5 to 2 eV in our tests of three dioxides.", "With spin–orbit coupling a gap in r²SCAN+U+rVV10 is usually too narrow, so it needn't be nearer the real one than the gap without.", "r²SCAN+U+rVV10 can choose the wrong magnetic order, or give one to a crystal that really has none."], "caution": "Some of these results are doubtful; see the notes after them.", "values": {"electron_mass_mₑ": 0.44, "electron_masses_by_direction_mₑ": {"along [10−1]": 0.16, "along [101]": 1.8, "along b": 32}, "electron_mass_within_layers_mₑ": 0.3, "electron_density_of_states_mass_mₑ": 1.8, "effective_density_of_conduction_states_at_300_K_per_cm3": 6.1e+19, "conduction_bottom_at": "zone-boundary point k = (0.5, 0.5, −0.5)", "distance_to_the_next_conduction_band_of_its_spin_eV": 0.57, "distance_to_the_conduction_bottom_of_the_other_spin_eV": 1.83, "hole_mass_mₑ": 0.68, "hole_masses_by_direction_mₑ": {"along [10−1]": 0.23, "along [101]": 12, "along b": 24}, "hole_mass_within_layers_mₑ": 0.46, "hole_density_of_states_mass_mₑ": 1.8, "effective_density_of_valence_states_at_300_K_per_cm3": 6.2e+19, "valence_top_at": "Γ", "distance_to_the_next_valence_band_of_its_spin_eV": 0.21, "distance_to_the_valence_top_of_the_other_spin_eV": 2.21}, "structure": {"cell": {"a": 6.411, "b": 10.584, "c": 6.275, "beta": 105.71}, "sites": [["Cr", "2a", 0, 0, 0], ["Np", "2d", 0, 0.5, 0.5], ["Cl", "4i", 0.2513, 0, 0.7802], ["Cl", "8j", 0.2058, 0.1584, 0.231]], "relaxed_in": "r²SCAN+U+rVV10 (U = 1 eV on Cr)", "starting_structure": "a calculated one from the Alexandria database"}, "ground_state": {"method": "r²SCAN+U+rVV10", "program": "dft", "energy_above_hull_meV_per_atom": 107, "magnetic_order": "ferromagnetic", "kind_of_order_is_decided_in_this_method": false}, "notes_on_the_results": {"notes": ["Spin–orbit coupling, which is left out, takes much of r²SCAN+U+rVV10's gap, so the real masses may be far from these, and even several times lighter.", "The conduction band comes within 0.02 eV of its bottom at Γ too.", "The gap of these bands, 0.19 eV, is well under HSE06's, 1.31, so a light band's mass is probably too light.", "The real crystal may be a metal, without these band edges.", "The remaining notes are on the crystal's structure and ground state.", "The magnetic order is undecided, since the lowest states are too close to rank with confidence."]}, "run_times": {"this_property": ["r²SCAN+U+rVV10 single point with band energies, 6 runs (8 atoms, 192 k-points, spin-polarised): from 28 s (bands at 1 k-point) to 73 s (bands at 320 k-points) on 16 vCPUs (Intel Xeon), summing to 5.1 min.", "BoltzTraP2, band interpolation and Boltzmann transport (8 atoms, 5 bands, 610 irreducible k-points): 10 s on 4 vCPUs (AMD EPYC).", "Together these used 82 vCPU-minutes."]}}